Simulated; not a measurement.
{"formula": "VO2", "space_group": "P-1", "property": "a calculation that gave no result", "of": {"calculation": "magnetocrystalline anisotropy", "settings": {"functional": "r2SCAN", "self-consistent": false}}, "method": {"name": "magnetocrystalline anisotropy, for the crystal as relaxed in r²SCAN+U (U = 1 eV on V)", "program": "dft"}, "notes": ["The remaining notes are on the crystal's structure and ground state.", "r²SCAN+U can choose the wrong magnetic order, or give one to a crystal that really has none.", "A U can give moments to a compound with one d electron that really has none, as it does the metal SrVO₃, and VO₂, whose ions really pair."], "caution": "The crystal's structure or ground state is in some doubt; see the notes after the results.", "structure": {"cell": {"a": 5.208, "b": 5.362, "c": 7.161, "alpha": 81.48, "beta": 69.97, "gamma": 63.04}, "sites": [["V", "1a", 0, 0, 0], ["V", "2i", 0.2098, 0.5049, 0.6192], ["V", "2i", 0.4094, 0.0164, 0.2268], ["O", "2i", 0.0603, 0.7401, 0.8109], ["O", "2i", 0.1911, 0.1804, 0.777], ["O", "2i", 0.2229, 0.2995, 0.3925], ["O", "2i", 0.3792, 0.7168, 0.4096], ["O", "2i", 0.3921, 0.8261, 0.0184]], "relaxed_in": "r²SCAN+U (U = 1 eV on V)", "starting_structure": "a calculated one from the Alexandria database"}, "ground_state": {"method": "r²SCAN+U", "program": "dft", "energy_above_hull_meV_per_atom": 51, "magnetic_order": "ferromagnetic"}, "notes_on_the_results": {"notes": ["The anisotropy is not settled, since second variation couldn't be solved, and self-consistent runs alone aren't made for an order of so low a symmetry. The finest k-mesh has 100 points, with a smearing of 0.05 eV.", "The remaining notes are on the crystal's structure and ground state.", "The crystal lies 51 meV per atom above another structure of this formula, one from our own calculations in space group P2_1/c.", "Another structure of this formula, a measured one (COD 3000344) in space group P2_1/c, lies 42 meV per atom below the crystal."]}, "run_times": {"this_calculation": ["r²SCAN single point with force-theorem magnetic anisotropy, stopped by an error (15 atoms, 100 k-points, spin-polarised): 37 s on 16 vCPUs (AMD EPYC).", "r²SCAN single point (15 atoms, 100 k-points, spin-polarised): 21 s on 16 vCPUs (AMD EPYC).", "pymatgen, Ewald sums of magnetic dipoles: 1 s on 4 vCPUs (AMD EPYC).", "Together these used 16 vCPU-minutes."]}}